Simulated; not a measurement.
{"formula": "HgMnF6", "space_group": "R-3", "property": "band gap", "method": {"name": "HSE06, without phonons or spin–orbit coupling, but for the values that name the coupling", "program": "dft", "known_error": "In our tests on 44 magnetic insulators of 3d metals, HSE06 missed the measured gap, mostly an edge of absorption, by 0.7 eV on average, and was usually too wide."}, "notes": ["The least direct gap is taken within one spin.", "Excitations within a partly filled d shell can absorb light far below this gap.", "That is with the moments along c, and is only an estimate, since a magnet's band edges may be other states in the two methods.", "Coordinates of k are in the reciprocal axes of the conventional cell.", "The remaining notes are on the crystal's structure and ground state.", "r²SCAN+U can choose the wrong magnetic order, or give one to a crystal that really has none."], "structure": {"cell": {"a": 5.084, "c": 14.238}, "sites": [["Hg", "3a", 0, 0, 0], ["Mn", "3b", 0, 0, 0.5], ["F", "18f", -0.0193, 0.2806, 0.5738]], "relaxed_in": "r²SCAN+U (U = 1.7 eV on Mn)", "starting_structure": "a calculated one, made by putting other elements into a structure from the Materials Project or the Crystallography Open Database and relaxing it with the learned potential PET-OMat"}, "values": {"band_gap_eV": 4.36, "gap_type": "between opposite spins", "valence_top_at": "zone-boundary point k = (0, 0.5, 1)", "conduction_bottom_at": "zone-boundary point k = (0, 0.5, 1)", "least_direct_gap_eV": 4.38, "least_direct_gap_at": "zone-boundary point k = (0, 0.5, 1)", "band_gap_with_spin_orbit_eV": 4.28, "sizes_of_the_largest_moments_within_atomic_spheres_μB": {"Mn": 2.54}}, "ground_state": {"method": "r²SCAN+U", "program": "dft", "energy_above_hull_meV_per_atom": 0, "band_gap_eV": 2.92, "band_gap_with_spin_orbit_eV": 2.84, "magnetic_order": "ferromagnetic"}, "notes_on_the_results": {"notes": ["The valence top is in the minority spin, and the conduction bottom in the other.", "The gap with spin–orbit coupling is HSE06's, less the 0.08 eV that the coupling takes from the gap in r²SCAN+U on this structure."]}, "run_times": {"this_property": ["HSE06 single point (8 atoms, 4×4×4 k-mesh, spin-polarised): 10 s on 16 vCPUs (Intel Xeon)."]}}